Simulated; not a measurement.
{"formula": "Sr3Ca2Al5Sn", "space_group": "P-6m2", "property": "Bader charges", "method": {"name": "r²SCAN, with Bader's analysis of the density", "program": "our DFT code", "known_error": "In our tests on over 100 crystals, our DFT code's and VASP's mean charges of an element differed by 0.01 e in the median, and by about 0.3 e at most, in perchlorates, where our DFT code's match a calculation with all the electrons."}, "notes": ["Sites are numbered by element in the order of the structure's list, and are given only where an element's atoms differ by 0.05 e or more.", "A Bader charge is not an oxidation state: in a salt it's usually smaller, and in an alloy it also counts how the atoms share the space.", "Our own script averages the atoms' charges, and gives any maximum of the density on a bond between two like atoms of a non-metal or metalloid to those atoms.", "Electrons between the atoms, as in an electride, count as an atom's unless the density has a maximum there.", "The values leave out spin–orbit coupling."], "structure": {"cell": {"a": 5.731, "c": 10.691}, "sites": [["Sr", "1a", 0, 0, 0], ["Sr", "2h", "1/3", "2/3", 0.3234], ["Ca", "2i", "2/3", "1/3", 0.1925], ["Al", "2g", 0, 0, 0.3037], ["Al", "3k", 0.8285, 0.1715, 0.5], ["Sn", "1c", "1/3", "2/3", 0]], "relaxed_in": "r²SCAN", "starting_structure": "a calculated one from the Open Quantum Materials Database"}, "values": {"mean_charges_e": {"Sr": 1.22, "Ca": 1.3, "Al": -0.78, "Sn": -2.35}, "charges_of_unlike_sites_e": {"Al1": -1.2, "Al2": -0.51}, "mean_basin_volumes_Å3": {"Sr": 20.9, "Ca": 18.4, "Al": 28.7, "Sn": 61.4}}, "ground_state": {"method": "r²SCAN", "program": "our DFT code", "energy_above_hull_meV_per_atom": 61, "magnetic_order": "none"}, "run_times": {"this_property": ["Our DFT code, r²SCAN single point with Bader charges (11 atoms, 405 k-points): 27 s on 4 vCPUs (AMD EPYC)."]}}